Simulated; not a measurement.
{"fragment": "Rh(CH2CHCH2)(CO)", "formula": "RhC4H5O", "covered_by": "Si*, 24 in the cell, or 15.2 a nm²", "face": "MnP-type RhSi(011)", "about": "Part of a network of reactions for the thermal atomic layer deposition of RhSi on itself. The slab was cut from the crystal at rev-vdW-DF2's lattice (a = 5.570, b = 3.107, c = 6.393 Å), and is 7.0 Å thick, with its lowest 50% of atoms held and Si outermost. In rev-vdW-DF2 it had the lowest surface energy of 38 endings of 9 low-index faces that aren't polar, each in its smallest cell, at chemical potentials midway between those of the film's equilibria with its two neighbouring solids. In rev-vdW-DF2's tests of this slab with Cl, CO and an adatom, a finer k-mesh than the energies' moved an energy of adsorption by up to 0.02 eV (1.2%), and more held layers by 0.05 eV (3.8%), where the percentages are of those energies' mean size. The film is taken to be this form of the crystal, though it may grow in another, or be amorphous.", "method": "Plane-wave PAW DFT in our DFT code. rev-vdW-DF2 made the structures and vibrations, from starts that learned potentials proposed, and r²SCAN+rVV10, optB88-vdW and RPBE are single points on those structures. optB88-vdW is close kin to rev-vdW-DF2, so their agreement shows little. RPBE has no dispersion, so it binds large fragments too weakly, to the slab and to each other. A star marks what is adsorbed. Energies are electronic, with no zero-point energy unless they say so. PET-MAD ran with D3 dispersion. The slab is Rh48Si48, with its lowest 48 atoms held, in a cell of 1.58 nm² by 27.5 Å, with a dipole correction. Its k-mesh is 2×2 shifted for structures and 2×2 shifted for energies, which are extrapolated from a Gaussian smearing of 0.2 eV. Each energy had a search for lower electronic states. rev-vdW-DF2's also tested for a magnet, and the other methods have spin only where it found one. In a bond or a structure the slab's atoms are marked (s) and the layer's (l), and z is from the slab's highest atom under the layer alone. Atoms count as bonded within 1.22 times the sum of their covalent radii plus 0.1 Å, and hollows of different stacking aren't told apart. Wavenumbers are with the slab held still, so by the reduced mass the stretch of a bond to one of its atoms is too low, by up to about half where that atom is much the lighter. The layer is held still too, so the stretch of a heavy atom's bond to one of its light atoms can be several times too low. The layer serves as the surface. Its atoms stay near their places in the lowest arrangement found in which all touch the slab, and none of the slab's moves by over about 1.8 Å. Each energy is taken against that layer alone. Whatever the equation names is added to the whole layer. Whether such a layer would form, or last at a process's temperature, isn't tested here.", "the_layer_alone_in_rev-vdW-DF2": {"copies_by_their_bonds": {"Si to 2 Rh and 1 Si": 8, "Si to 1 Si": 7, "Si to 1 Rh and 1 Si": 5, "Si to 1 Rh and 2 Si": 4}, "contacts_of_bonding_length_between_copies": {"Si–Si": 34}}, "known_errors": ["Against 9 binding energies of H, O and small molecules on Ru, Rh and Ir, derived from measurements, the mean absolute error was 0.33 eV (29% of the mean size) in rev-vdW-DF2, 0.49 (43%) in r²SCAN+rVV10, 0.33 (29%) in optB88-vdW and 0.29 (25%) in RPBE. In rev-vdW-DF2, all of them were too strong. RPBE's error is mostly that of NH₃ and two alkanes, which it binds too weakly or not at all. In rev-vdW-DF2, 7 differences between them of over 0.2 eV (0.61 on average) were 25% off, and 100% had the right sign. So rev-vdW-DF2 missed our pass mark (0.2 eV and 25%, with differences under 50% off and 85% right in sign). Trends between faces are barely tested. No measured case had a halogen, a precursor or a large ligand, or was on Mo or a compound.", "In all 26 whole reactions that were checked against tabulated enthalpies (of metal halides, carbonyls and RuO₄), all four methods put the way from the gaseous precursor to the film too far uphill, by a mean 1.6 to 1.9 eV a molecule (47% to 57% of the mean size). Their spread doesn't show this error, and how it's shared among the steps is unknown.", "That check is of clean faces. Among spectators only two values were checked, water's binding among O on Ru and CO's barrier to burning among O on Rh (with 0.44 of a layer, against the measured 0.5), and the mean absolute error was 0.18 eV (20% of the mean size) in rev-vdW-DF2, 0.33 (37%) in r²SCAN+rVV10, 0.18 (21%) in optB88-vdW and 0.27 (30%) in RPBE. These are too few for a pass.", "A lower arrangement may exist. A fragment that is no step's reactant has seldom had such a start.", "Of 161 random states and tops on covered faces, a search twice as long from another seed found one lower by over 0.1 eV for 29 (18%), by 1.12 eV at most, and only a higher one for 25. It found one for 1 of the 2 that had none.", "In 14 random cases with no spin in the narrower cells, VASP's r²SCAN+rVV10 gave the saddles' heights over their two ends within 0.008 eV of this program's on average (1.0% of their mean size), and 0.04 eV at worst."], "search": "The learned potential PET-MAD relaxed 112 starts, and then 96 changes to the lowest. Another learned potential relaxed the lowest again, with more starts. DFT relaxed 4 of the proposed structures.", "reaction": "Rh(solid) + 4 CH4(g) + H2O(g) → Rh(CH2CHCH2)(CO)* + 6.5 H2(g)", "its_energy_eV": {"covered": {"rev-vdW-DF2": 3.48, "r²SCAN+rVV10": 3.91, "optB88-vdW": 3.43, "RPBE": 4.69, "range": "1.26 eV, 32% of their mean size (0.48 eV without RPBE)", "signs": "agree"}, "clean": {"rev-vdW-DF2": 3.17, "r²SCAN+rVV10": 3.55, "optB88-vdW": 3.01, "RPBE": 4.37}}, "rise_from_the_clean_face_eV": {"rev-vdW-DF2": 0.31, "r²SCAN+rVV10": 0.36, "optB88-vdW": 0.42, "RPBE": 0.32, "range": "0.11 eV, 31% of their mean size (0.11 eV without RPBE)", "signs": "agree"}, "in_rev-vdW-DF2": {"bonded": "Rh to 5 Si; C to 1 Si (×3)", "bonded_on_the_clean_face": "Rh to 4 Rh and 2 Si; C to 1 Si", "bonds_to_the_slab_Å": {"Rh1–Si(l)": [2.36, 2.46, 2.5, 2.51], "Rh1–Si(s)": [2.52], "C2–Si(l)": [2.35], "C5–Si(l)": [1.92], "C7–Si(l)": [1.93]}, "own_bonds_Å": {"Rh1–C2": 2.29, "C2–C5": 1.54, "C5–C7": 1.54, "Rh1–C10": 1.89, "C10–O11": 1.16}, "bader_charge_e": -1.98, "bader_charges_e": {"Rh1": -0.51, "C2": -0.19, "C5": -0.58, "C7": -0.61, "C10": 0.93, "O11": -1.11}, "work_function_eV": {"the_layer_alone": 4.76, "with_it": 4.57}, "structure_Å": "Rh1 0.00 0.00 2.21; C2 -0.76 -1.19 4.02; H3 -1.83 -1.39 3.92; H4 -0.58 -0.57 4.91; C5 0.10 -2.47 3.98; H6 -0.27 -3.29 4.61; C7 1.59 -2.15 4.21; H8 2.18 -3.07 4.34; H9 1.73 -1.53 5.12; C10 0.50 1.15 3.62; O11 0.79 1.74 4.57; Si(s) 1.21 0.06 0.01; Si(l) -2.04 0.45 1.11; Si(l) -0.34 -2.49 2.10; Si(l) 0.25 2.26 1.19; Si(l) 2.10 -1.22 2.60"}, "run_times": ["a search for a fragment's layers with the learned potential PET-MAD (132 atoms): 6,828 s on 16 vCPUs (AMD EPYC).", "anneals by molecular dynamics, and relaxations with a learned potential, and not DFT (120 atoms): 67 s on one shared H100.", "relaxations with a learned potential, and not DFT, 2 runs (120 to 131 atoms): 1 to 30 s each on one shared H100.", "rev-vdW-DF2 relaxation of a slab in our DFT code, 9 runs (120 to 131 atoms): 104 to 1,142 s each on 16 vCPUs (AMD EPYC, Intel Xeon).", "rev-vdW-DF2 single point on a slab in our DFT code, with a search for lower electronic states, 4 runs (120 to 131 atoms): 88 to 606 s each on 16 vCPUs (AMD EPYC, Intel Xeon).", "a search for a fragment's poses with the learned potential PET-MAD (131 atoms): 1,168 s on 16 vCPUs (Intel Xeon).", "r²SCAN+rVV10 single point on a slab in our DFT code, with a search for lower electronic states, 2 runs (120 to 131 atoms): 208 to 210 s each on 16 vCPUs (AMD EPYC, Intel Xeon).", "optB88-vdW single point on a slab in our DFT code, with a search for lower electronic states, 2 runs (120 to 131 atoms): 79 to 83 s each on 16 vCPUs (AMD EPYC, Intel Xeon).", "RPBE single point on a slab in our DFT code, with a search for lower electronic states, 2 runs (120 to 131 atoms): 33 to 42 s each on 16 vCPUs (AMD EPYC).", "rev-vdW-DF2 force constants of an adsorbate by finite differences in our DFT code, 2 runs (131 atoms): 1,277 to 2,468 s each on 16 vCPUs (Intel Xeon)."]}